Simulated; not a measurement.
{"formula": "CuZn2AlS4", "space_group": "I-42m", "property": "point defect", "of": {"defect": "N on S's site"}, "method": {"name": "HSE06 supercell at one k-point, with the atoms held where r²SCAN left them after a search in PBEsol, and corrected for its size", "program": "VASP 6.6.1, with our DFT code for the band gap and the permittivities, and pydefect 0.10.1 for the correction", "known_error": "Only two deep acceptors' levels were checked, which were 0.06 and 0.13 eV deeper than measured; it binds localised holes less deeply than our study in r²SCAN, by up to 2 eV in the widest gaps."}, "notes": ["Charges from +1 to −1 were calculated, in a supercell of 48 atoms whose images lie 10.0 Å apart. There, at one mean-value k-point, away from Γ, VASP relaxed eight defect structures with PBEsol, and then, with r²SCAN, the best at each charge that the defect held. A relaxation stops, often at its first step in the second functional, once it is predicted to gain under 4 meV more in the first or 8 meV in the second, and that gain is counted. One that runs out of steps may have up to 50 meV left. The size correction (after Kumagai and Oba) uses a static permittivity of 8.3.", "Only the nearest neighbours are listed, so longer bonds may be left out.", "The remaining notes are on the crystal's structure and ground state.", "r²SCAN puts Cu's and Ag's filled d levels too high, so such a compound's gap is typically 0.6 to 1.1 eV too narrow, and can close."], "caution": "Some of these results are doubtful; see the notes after them.", "values": {"host_band_gap_eV": 3.08, "stable_charges": [0, -1], "further_charges_may_be_stable": true, "transition_levels": [{"charges": "0/-1", "above_valence_band_eV": 0.63, "below_conduction_band_eV": 2.45}]}, "structure": {"cell": {"a": 5.343, "c": 10.63}, "sites": [["Cu", "2a", 0, 0, 0], ["Zn", "4d", 0, 0.5, 0.25], ["Al", "2b", 0, 0, 0.5], ["S", "8i", 0.2463, 0.2463, 0.3786]], "relaxed_in": "r²SCAN", "starting_structure": "a calculated one, made by putting other elements into a structure from the Materials Project or the Crystallography Open Database and relaxing it with the learned potential PET-OMat"}, "ground_state": {"method": "r²SCAN", "program": "our DFT code", "energy_above_hull_meV_per_atom": 1, "magnetic_order": "none"}, "notes_on_the_results": {"notes": ["VASP then ran HSE06 on two of the defect's structures and on the perfect cell, with the atoms held. Those are the states that were stable in r²SCAN or might become so, and the hybrid hasn't tested any other charge. The valence-band top is the perfect cell's highest level, moved by r²SCAN's step from its k-point to the true top, and the gap of 3.1 eV is HSE06's by our DFT code.", "As the Fermi level rises through the gap, the defect's charge goes from 0 to −1. (0/−1) lies 0.63 eV above the valence-band top and 2.45 eV below the conduction-band bottom. No positive state was found to be stable in the gap (but no starting structure put a second hole into the first one's distortion).", "Counting from the valence-band top, the study from r²SCAN's energies, in the same gap, has (0/−1) at 0.82 eV. That study's energy at a charge of 0 isn't plain r²SCAN's, whose self-interaction tends to spread a carrier. The trapped hole's energy is taken from its orbital, as calculated in the same structure without that carrier.", "At a charge of −1, it has 1 Al at 1.82 Å, 2 Zn at 1.96 Å and 1 Cu at 2.01 Å, where S had 1 Al at 2.26 Å, 1 Cu at 2.31 Å and 2 Zn at 2.33 Å. At a charge of 0, with one unpaired electron and 64% of the atoms' spin on one Cu, it has 1 Al at 1.85 Å, 1 Cu at 1.97 Å and 2 Zn at 2.01 Å, where S had 1 Al at 2.26 Å, 1 Cu at 2.31 Å and 2 Zn at 2.33 Å.", "With self-interaction taken out, the study in r²SCAN traps a hole 0.82 eV from the valence-band top, at a charge of 0. Methods can differ by half an eV or more on such a carrier, even on one structure.", "HSE06 often makes so wide a gap too narrow, by a few tenths of an eV or, in the widest, by over 2 eV, so levels may lie further from one edge or both than is given, and one just inside the true gap may be missed."]}, "run_times": {"this_property": ["Our DFT code, r²SCAN single point (8 atoms, 75 k-points): 4 s on 4 vCPUs (AMD EPYC).", "Our DFT code, HSE06 single point (8 atoms, 75 k-points): 24 s on 16 vCPUs (AMD EPYC).", "Our DFT code, r²SCAN single point with band energies (8 atoms, 147 k-points, bands at 4 k-points): 7 s on 4 vCPUs (AMD EPYC).", "Our DFT code, r²SCAN DFPT Γ-point phonons, permittivity and Born charges with their ground state (8 atoms, 5×5×5 k-mesh, further k-points of its own for the field's response): 45 s on 4 vCPUs (AMD EPYC 9R45).", "pydefect, finite-size charge corrections, 13 runs: 2 to 3 s each on 4 vCPUs (AMD EPYC), summing to 32 s.", "Its runs, timed or not, include those on the perfect crystal, and the semilocal search for the defect's structures."]}}